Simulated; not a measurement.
{"formula": "ZrNb5", "space_group": "Cmmm", "property": "electric field gradients and quadrupole couplings", "method": {"name": "r²SCAN", "program": "dft", "known_error": "In our tests on 74 crystals, 83 quadrupole couplings of various elements lay typically 10% from the measured ones, and within 25% four times in five, though small ones can be far off."}, "notes": ["The gradients are for atoms at rest. Vzz is the tensor's principal value of largest size. A coupling is the size of eQVzz/h, for the isotope's tabulated quadrupole moment Q (Stone, IAEA, INDC(NDS)-0833, 2021). A site's number counts its element's sites in the structure's order."], "caution": "Some of these results are doubtful; see the notes after them.", "structure": {"cell": {"a": 4.813, "b": 13.999, "c": 3.347}, "sites": [["Zr", "2a", 0, 0, 0], ["Nb", "2c", 0.5, 0, 0.5], ["Nb", "4i", 0, 0.3347, 0], ["Nb", "4j", 0, 0.1772, 0.5]], "relaxed_in": "r²SCAN", "starting_structure": "a calculated one from the Alexandria database"}, "values": {"sites": {"Zr": {"Vzz_1e21_V_per_m2": 2.06, "asymmetry": 0.53, "isotope": "91Zr", "quadrupole_coupling_size_MHz": 8.77, "highest_NQR_line_MHz": 2.5}, "Nb1": {"Vzz_1e21_V_per_m2": 3.18, "asymmetry": 0.8, "Vzz_axis": "along a", "isotope": "93Nb", "quadrupole_coupling_size_MHz": 24.6, "highest_NQR_line_MHz": 3.88}, "Nb2": {"Vzz_1e21_V_per_m2": 2.94, "asymmetry": 0.18, "Vzz_axis": "along b", "isotope": "93Nb", "quadrupole_coupling_size_MHz": 22.8, "highest_NQR_line_MHz": 3.78}, "Nb3": {"Vzz_1e21_V_per_m2": 3.56, "asymmetry": 0.98, "isotope": "93Nb", "quadrupole_coupling_size_MHz": 27.6, "highest_NQR_line_MHz": 4.22}}}, "ground_state": {"method": "r²SCAN", "program": "dft", "energy_above_hull_meV_per_atom": 59, "magnetic_order": "none"}, "notes_on_the_results": {"notes": ["By Löwdin's projections, Nb1's d orbitals hold 4.43 electrons, and dxy + dx²−y² − (dxz + dyz)/2 − dz² is −0.01, with z along the axis of Vzz; Nb2's d orbitals hold 4.37 electrons, and dxy + dx²−y² − (dxz + dyz)/2 − dz² is −0.08, with z along the axis of Vzz; Nb3's d orbitals hold 4.33 electrons, and dxy + dx²−y² − (dxz + dyz)/2 − dz² is −0.05, with z along the axis of Vzz. These counts move charge from anions to cations, so they compare only between sites with like neighbours, and to about 0.03 electron. A positive imbalance makes Vzz more positive, but uneven p orbitals, which aren't counted, often outweigh it.", "At Zr, a coarser mesh of k-points may change the gradient by up to a quarter, or by 0.04 × 10²¹ V/m² where it is small.", "Where the asymmetry is near 1, Vzz's sign and axis say little."]}, "run_times": {"this_property": ["r²SCAN single point with electric field gradients (6 atoms, 3,456 k-points): 18 s on 16 vCPUs (Intel Xeon).", "r²SCAN single point with electric field gradients (6 atoms, 1,650 k-points): 24 s on 4 vCPUs (AMD EPYC).", "r²SCAN single point (6 atoms, 768 k-points): 26 s on 4 vCPUs (Intel Xeon).", "Together these used 8.1 vCPU-minutes."]}}